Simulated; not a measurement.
{"formula": "Ba2CaBi2", "space_group": "Cmc2_1", "property": "second-order optical susceptibility", "method": {"name": "r²SCAN perturbation theory to third order, for the electrons at low frequency with the ions held, on the structure from r²SCAN+rVV10", "program": "The DFT code, with our own scripts for the figures over directions", "known_error": "In our tests on CdTe, ZnGeP₂, GaAs and ZnO, whose gaps in r²SCAN are under 1.5 eV, the largest entries were 1.2, 1.2, 1.35 and 3.2 times those measured with infrared light (ZnO's by Zu et al., arXiv:2304.14532), and a smaller entry was far rougher."}, "notes": ["The response has local fields but no excitons, and keeps r²SCAN's own gap, which is about 1.2 eV on its k-mesh, though a mesh can miss the band edges.", "d is half of χ⁽²⁾, in Voigt's notation with x, y and z along a, b and c. Symmetry, and Kleinman's at low frequency, gives the entries that aren't listed, and all change sign in the inverted crystal.", "A powder's d is Kurtz and Perry's root mean square over orientations, which ignores phase matching. The largest d is a size, without its sign.", "If spin–orbit coupling, which this response leaves out, makes the real gap narrower than r²SCAN's is without it, the electrons' response is probably larger, and if it closes or inverts the gap these values don't hold.", "The tests that give the known error had no compound of Bi.", "The remaining notes are on the crystal's structure and ground state.", "Without spin–orbit coupling, the gap in r²SCAN+rVV10 of a compound of Pb, Bi or Po can be far wider than the real one, as it is in PbTe and Bi₂Te₃.", "With spin–orbit coupling a gap in r²SCAN+rVV10 is usually too narrow, so it needn't be nearer the real one than the gap without."], "values": {"powder_d_pm_per_V": 20.8, "largest_d_with_pump_and_harmonic_polarised_alike_pm_per_V": 34.2, "light_polarised_for_that_d": "at θ = 58° from z and φ = 90° from x", "d_pm_per_V": {"d32": -32.5, "d33": 19.5, "d31": 0.32}, "refractive_indices_for_light_polarised": {"along a": 2.939, "along b": 2.874, "along c": 2.916}, "miller_ratio_pm_per_V": 0.05}, "structure": {"cell": {"a": 5.169, "b": 19.292, "c": 8.694}, "sites": [["Ba", "4a", 0, 0.0361, 0], ["Ba", "4a", 0, 0.2018, 0.3338], ["Ca", "4a", 0, 0.404, 0.1521], ["Bi", "4a", 0, 0.1762, 0.7428], ["Bi", "4a", 0, 0.438, 0.7903]], "relaxed_in": "r²SCAN+rVV10", "starting_structure": "a calculated one from the Alexandria database"}, "ground_state": {"method": "r²SCAN+rVV10", "program": "dft", "energy_above_hull_meV_per_atom": 1, "magnetic_order": "none"}, "notes_on_the_results": {"notes": ["Miller's ratio is the powder's d over the cube of the mean linear susceptibility. The run bounds its own numerical error at 0.02 pm/V in an entry of d."]}, "run_times": {"this_property": ["r²SCAN DFPT Raman tensors and χ⁽²⁾ with their ground state (10 atoms, 75 k-points, 847-point k-mesh for the density and further k-points of its own for the field's response): 19 min on 16 vCPUs (Intel Xeon)."]}}